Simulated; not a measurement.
{"formula": "MnOsSb2O6", "space_group": "P2_1/c", "property": "Mössbauer parameters", "of": {"nucleus": "121Sb"}, "method": {"name": "r²SCAN", "program": "dft", "known_error": "In our tests its isomer shifts missed 16 measured ones by 0.5 mm/s on average, and its quadrupole couplings missed 83 measured ones of various elements, three of them Sb's, by 10% in the median."}, "notes": ["The parameters are for atoms at rest. Velocities are for the γ ray of 37.13 keV. They are calculated without the U, on the structure and in the magnetic order that r²SCAN+U gave. The coupling is eQVzz, for the ground level's tabulated quadrupole moment Q of −543 mb (Stone, IAEA, INDC(NDS)-0833, 2021).", "The hyperfine field rests on the calculated magnetic order, leaves out its orbital and dipolar parts, and isn't given as a value. At Sb in Pd₂MnSb it was 15% too large (Phys. Rev. C 13, OSTI 7362589).", "The isomer shift is against InSb, from the density at the nucleus by a straight line that is fitted to the measured shifts of 16 sites. In our tests that line put InSb itself at +0.47 mm/s, and not at zero. How well it ranks similar crystals hasn't been tested.", "Spin–orbit coupling is left out, which can move the gradients at and beside Os and Sb. In our tests it moved some heavy elements' by next to nothing, and Bi's in Bi₂Se₃ by over half.", "The gradients are those of the magnetic state, whose order, uneven filling of the orbitals or slight distortion can give a site a gradient or an asymmetry that the structure's symmetry forbids.", "The remaining notes are on the crystal's structure and ground state.", "The magnetic orders were compared without spin–orbit coupling, which is strong on Os, and can change which is lowest.", "r²SCAN+U can choose the wrong magnetic order, or give one to a crystal that really has none."], "caution": "The crystal's structure or ground state is in some doubt; see the notes after the results.", "values": {"sites": {"Sb": {"isomer_shift_mm_per_s": -7.01, "quadrupole_coupling_mm_per_s": 10.67, "Vzz_1e21_V_per_m2": -24.3, "asymmetry": 0.5, "Vzz_axis": "at 38° to its shortest bond (to O)", "contact_hyperfine_field_T": null}}}, "structure": {"cell": {"a": 5.367, "b": 6.067, "c": 9.377, "beta": 125.26}, "sites": [["Mn", "2a", 0, 0, 0], ["Os", "2d", 0.5, 0, 0.5], ["Sb", "4e", 0.2611, 0.028, 0.7418], ["O", "4e", 0.106, 0.045, 0.2577], ["O", "4e", 0.1982, 0.6609, 0.0382], ["O", "4e", 0.4262, 0.2061, 0.0617]], "relaxed_in": "r²SCAN+U (U = 1.7 eV on Mn)", "starting_structure": "a calculated one from the Open Quantum Materials Database"}, "ground_state": {"method": "r²SCAN+U", "program": "dft", "energy_above_hull_meV_per_atom": 277, "magnetic_order": "ferrimagnetic"}, "notes_on_the_results": {"notes": ["At Sb the calculation gives a contact hyperfine field of +5.9 T, counted as positive along the crystal's net spin moment.", "By Löwdin's projections, Sb's valence shell holds 1.79 s and 1.85 p electrons, of which the p orbital along the axis of Vzz holds 0.74 electrons, and the two across it 0.55 each on average. These counts move charge from anions to cations, so they compare only between sites with like neighbours, and to about 0.03 electron. In our tests an imbalance of under 0.2 electron followed the gradient poorly. In a few test crystals an s electron was worth about −19 mm/s of shift, and a p electron +1.", "The remaining notes are on the crystal's structure and ground state.", "The electrons with a U may settle in several states, and this is the lowest that a search found in this cell.", "The crystal has moments on Os, which has no U, and in our tests on such compounds the gap in r²SCAN+U was typically a third of HSE06's."]}, "run_times": {"this_property": ["r²SCAN single point (20 atoms, 36 k-points, spin-polarised): 69 s on 4 vCPUs (Intel Xeon).", "r²SCAN single point, 2 runs (20 atoms, 144 k-points, spin-polarised): 21 to 23 s each on 16 vCPUs (AMD EPYC).", "r²SCAN single point with electric field gradients (20 atoms, 144 k-points, spin-polarised): 57 s on 16 vCPUs (Intel Xeon).", "Together these used 32 vCPU-minutes."]}}